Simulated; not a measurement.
{"title": "Electromigration barriers: the Lu vacancy on Al2Lu(111)", "crystal": {"formula": "Al2Lu", "structure": "C15", "space group": "Fd-3m (227)", "r²SCAN conventional cell's edges in Å, and its angles": [7.704, 7.704, 7.704, 90.0, 90.0, 90.0]}, "face": "An ideal cut, bare and relaxed, with no search for a reconstruction or segregation. It has Al outermost. Of this plane's 4 ideal cuts it's the lowest in r²SCAN, at the exact composition. Of the 5 densest lattice planes that were compared, this has the lowest r²SCAN surface energy, as the mean of a cut's two sides. Those cuts are all between whole layers. A face with only part of its top layer wasn't among them, and can be lower.", "method": "Plane-wave PAW DFT, in a periodic slab of 60 atoms, 8.9 Å thick, with its lowest layers held, about 15 Å of vacuum and a dipole correction, at the perfect crystal's lattice at 0 K, with no spin–orbit coupling or zero-point energy. The learned potential PET-MAD proposed the starting structures, and gives none of the values. Structures and vibrations are r²SCAN's, without spin, with 0.25 eV of Gaussian smearing and k-points about 0.19 Å⁻¹ apart. Energies are single points on an interpolated mesh that is twice as fine, extrapolated from 0.15 eV of smearing to none, each with a search for lower electronic and magnetic states at 0.33 Å⁻¹. PBEsol and RPBE take those structures, scaled to their own volumes of the crystal. The smooth cutoff's middle is 360 eV in r²SCAN and 360 eV in the others.", "lab_check": "This method missed its lab check. The main method differed from 11 measured barriers of a metal's own adatom, on faces of Al, Cu, Ir, Rh and W, by 22% on average (9 too high), and gave no value for 1 more. Our limit for passing is 20%. Vacancies, formation energies and compounds' faces are unchecked.", "our_tests": "In r²SCAN, on pure metals, larger slabs moved 47 defects' easiest barriers on average by 5% of their mean size (0.29 eV at most, and 8 by over 10%), their formation energies by 10% (0.22 eV, and 22), and 39 activation energies by 4% (0.28 eV, and 7). Denser k-points moved barriers and activation energies by under 1% on average, and δD's prefactor by up to twofold. Compounds' faces weren't tested so. A search can miss a lower form or route. ", "about": "As this defect travels it carries 1 Lu atom the other way. A migration barrier is the highest saddle of the lowest route found on which the defect advances without end, over the lowest form that has the same atoms, which needn't lie on that route. How much it carries depends on its number too, so the activation energy adds its formation energy, with atoms taken from or given to the bulk. That is an effective energy at 300 °C, with the chemical potentials that the bulk's single defects set at the exact composition. δD is its number per area in equilibrium, with its vibrations' entropy, times its diffusion coefficient and an atom's volume, on a terrace with no steps or thermal expansion. Neither δD nor the activation energy is given where it forms for under 0.15 eV in this slab, since a face with so cheap a defect wouldn't stay as it was cut. Rates are from classical harmonic transition-state theory, with the forms in equilibrium with each other, and are poor for barriers under about 0.15 eV. All methods use r²SCAN's vibrations of all the free atoms, in which any mode under 0.7 THz counts as that, but for a saddle's unstable one. Diffusion is that of a walk on the listed hops. A hop with no prefactor of its own takes that of r²SCAN's limiting one, and a form with no vibrations of its own takes the entropy of r²SCAN's lowest. The walk's count of parallel paths can be threefold off. The temperatures stand for a working chip, an accelerated test and the hottest step in making its wiring, at zero pressure. The current's force isn't calculated here. Lengths are in Å, volumes in Å³, charges in e and moments in μB. Bader charges are rough, and are left out where the program found their basins unstable.", "search": {"about": "The potential tried hops of near atoms of either element into an empty site, and of two in a chain where one alone fell back. The defect had to stay within about 5 Å across, with at most three further misplaced atoms or empty sites, and no deeper than 1.6 Å. That width left out its displaced neighbours. It sought no saddle over 7 eV. r²SCAN screened the likely hops by single points, and refined the lowest routes by climbing-image elastic bands.", "on the potential": {"forms": 14, "elastic bands": 57}, "in r²SCAN": {"single points": 4, "relaxations": 2, "elastic bands": 0}}, "supercell": [[5.4473, -9.435, 0.0], [5.4473, 9.435, 0.0], [0.0, 0.0, 24.0]], "top layers of the clean face, in r²SCAN": {"Al": {"mean Bader charge": -0.4}, "Lu": {"mean Bader charge": 1.37}}, "forms, with energies over each method's lowest": [{"form": 1, "energy, eV": {"r²SCAN": 0.0, "PBEsol": 0.06, "RPBE": 0.0}, "in r²SCAN": {"parts": [{"part": "Lu vacancy", "site's depth under the top": 1.5, "neighbours": {"Al": "6 at 3.10, 3 at 3.26, 3 at 3.38", "Lu": "3 at 3.30"}, "neighbours in the perfect cell": {"Al": "6 at 3.09, 3 at 3.23, 3 at 3.33", "Lu": "3 at 3.42"}, "neighbours' mean Bader charges": {"Al": -0.45, "Lu": 1.38}}], "structure": {"elements, in order": "Al16Lu8Al28Lu7", "positions": [[2.7237, 3.145, 6.5], [1.3618, 0.7863, 6.5], [4.0855, 0.7863, 6.5], [0.0, 0.0, 8.7239], [5.4473, 7.8625, 6.5], [4.0855, 5.5038, 6.5], [6.8091, 5.5038, 6.5], [2.7237, 4.7175, 8.7239], [5.4473, -1.5725, 6.5], [4.0855, -3.9313, 6.5], [6.8091, -3.9313, 6.5], [2.7237, -4.7175, 8.7239], [8.171, 3.145, 6.5], [6.8092, 0.7863, 6.5], [9.5328, 0.7863, 6.5], [5.4473, 0.0, 8.7239], [5.4473, 3.145, 8.1679], [2.7237, 1.5725, 9.2798], [2.7237, -1.5725, 8.1679], [5.4473, 6.29, 9.2798], [8.171, -1.5725, 8.1679], [5.4473, -3.145, 9.2798], [5.4473, -6.29, 8.1679], [8.171, 1.5725, 9.2798], [5.4474, 1.568, 10.9808], [6.8131, 3.9335, 10.9808], [4.0817, 3.9335, 10.9808], [5.4474, 3.1451, 13.1835], [2.7172, 0.0077, 15.3877], [4.0598, 2.3439, 15.3536], [1.3654, 2.3493, 15.3879], [2.719, -3.1471, 10.9653], [4.085, -0.7812, 10.9653], [1.3708, -0.7914, 10.9078], [2.7599, -1.5936, 13.193], [5.4473, 4.7472, 15.3536], [6.7993, 7.0779, 15.3879], [4.0952, 7.0777, 15.388], [8.1758, -3.1471, 10.9653], [9.5239, -0.7914, 10.9078], [6.8097, -0.7811, 10.9653], [8.1349, -1.5934, 13.1929], [5.4474, -4.6991, 15.3871], [6.793, -2.368, 15.387], [4.1015, -2.368, 15.3874], [5.4473, -7.8523, 10.9078], [6.8134, -5.5068, 10.9653], [4.0813, -5.5069, 10.9654], [5.4474, -6.2486, 13.1929], [8.1774, 0.0078, 15.3876], [9.5291, 2.3494, 15.3878], [6.8347, 2.3438, 15.3536], [2.6252, 1.5154, 12.6008], [5.4475, 6.4038, 12.6008], [2.7218, 4.7185, 13.8905], [5.4474, -3.1452, 12.5631], [2.7256, -4.7165, 13.8906], [8.2694, 1.5156, 12.6006], [5.4473, -0.0021, 13.8903]]}}}, {"form": 2, "energy, eV": {"r²SCAN": 0.19, "PBEsol": 0.0, "RPBE": 0.13}, "in r²SCAN": {"parts": [{"part": "Al vacancy", "site's depth under the top": 0.0}, {"part": "Al on Lu's site", "site's depth under the top": 1.5}], "the parts' distances from each other, from an antisite's lattice site": [3.09]}}], "hops, with energies likewise": [], "directions": {"in any direction": "The search found no route that advances without end."}, "for reference, copper's vacancy on (111), calculated alike": {"migration barrier, eV": {"r²SCAN": 0.74, "PBEsol": 0.75, "RPBE": 0.63}, "activation energy, with its formation, eV": {"r²SCAN": 1.61, "PBEsol": 1.68, "RPBE": 1.35}}, "run_times": ["r²SCAN relaxation of the crystal, and its stresses in each functional, in the DFT code (6 atoms): 44 s on 16 vCPUs (AMD EPYC).", "r²SCAN relaxation of the clean face in the DFT code (15 atoms): 18 s on 16 vCPUs (Intel Xeon).", "r²SCAN relaxation (60 atoms): 16 s on 16 vCPUs (AMD EPYC).", "r²SCAN single point, with a search for lower electronic states, in the DFT code, 3 runs (59 to 60 atoms): 115 to 126 s each on 16 vCPUs (AMD EPYC).", "PBEsol single point, with a search for lower electronic states, in the DFT code, 3 runs (59 to 60 atoms): 52 to 196 s each on 16 vCPUs (AMD EPYC, Intel Xeon).", "RPBE single point, with a search for lower electronic states, in the DFT code, 3 runs (59 to 60 atoms): 61 to 97 s each on 16 vCPUs (AMD EPYC, Intel Xeon).", "r²SCAN vibrations in the DFT code, 2 runs (59 to 60 atoms): 284 to 1,535 s each on 16 vCPUs (AMD EPYC, Intel Xeon).", "search for forms and paths on a learned potential (59 atoms): 853 s on 16 vCPUs (AMD EPYC).", "r²SCAN single points on proposed structures in the DFT code (59 atoms): 98 s on 16 vCPUs (Intel Xeon).", "r²SCAN relaxation, 2 runs (59 atoms): 10 to 13 s each on one H100."]}